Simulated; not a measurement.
{"formula": "AgNbS3", "space_group": "Cmcm", "property": "Seebeck coefficient against doping and temperature", "of": {"carriers": "electrons"}, "method": {"name": "Boltzmann equation at a constant relaxation time, on r²SCAN's bands with spin–orbit coupling", "program": "The DFT code and BoltzTraP2 26.3.1", "known_error": "In our tests on six undoped semimetals at 300 K, it had the wrong sign in four, and missed the measured coefficients by 9 to 177 μV/K. In later tests with the DFT code on ScAs and WSi₂, whose bands overlap by over 1 eV, it had the right signs, and missed their small coefficients by up to 7 μV/K. In our tests on 18 doped crystals with gaps under 1 eV in r²SCAN, it missed 76 measured coefficients by 24 μV/K in the median, and nine in ten by under 100."}, "notes": ["BoltzTraP2 interpolated the bands from 252 k-points that symmetry leaves distinct, and misses further points near the edges by about 1 meV.", "Each mass is that of one parabolic band with as many electrons and the same conductivity or Seebeck coefficient. Those are of the electrons alone, and count the undoped crystal's own among them.", "The values without an axis are for grains of all orientations side by side.", "While one sign of carrier conducts, the coefficient depends on how the relaxation time changes with energy, and not on its length. The second set of values has scattering in proportion to the density of states, which in doped crystals missed measurements by more, nearly always falling short, and sometimes had the wrong sign. Among undoped semimetals it had the measured sign in CoSi, NbP, NbAs, TaAs and ScAs, but on r²SCAN's bands not in Fe₂VAl.", "Doping only moves the Fermi level in the static crystal's bands, which is crude at 10²¹ per cm³. Phonon drag and polarons are left out, and whether the crystal can be so doped or so heated isn't calculated.", "The remaining notes are on the crystal's structure and ground state.", "r²SCAN puts Cu's and Ag's filled d levels too high, so such a compound's gap is typically 0.6 to 1.1 eV too narrow, and can close."], "caution": "Some of these results are doubtful; see the notes after them.", "structure": {"cell": {"a": 3.393, "b": 14.121, "c": 7.798}, "sites": [["Ag", "4a", 0, 0, 0], ["Nb", "4c", 0, 0.2629, 0.25], ["S", "4c", 0, 0.8977, 0.25], ["S", "8f", 0, 0.3269, 0.5703]], "relaxed_in": "r²SCAN", "starting_structure": "a calculated one from the Open Quantum Materials Database"}, "values": {"net_doping_per_cm3": [1e+18, 1e+19, 1e+20, 1e+21], "seebeck_coefficient_microvolt_per_K": {"300 K": [17, 5, -63, -29], "600 K": [21, 12, -67, -59], "900 K": [24, 18, -44, -85]}, "seebeck_coefficient_with_scattering_by_density_of_states_microvolt_per_K": {"300 K": [23, 13, -34, 1], "600 K": [31, 26, -14, 3], "900 K": [33, 31, 10, -1]}, "seebeck_coefficient_by_axis_microvolt_per_K": {"a": {"300 K": [-9, -21, -69, -41], "600 K": [-9, -20, -94, -82], "900 K": [-14, -22, -91, -120]}, "b": {"300 K": [-26, -40, -78, -24], "600 K": [-23, -34, -98, -47], "900 K": [-13, -20, -78, -70]}, "c": {"300 K": [36, 26, -55, -26], "600 K": [44, 36, -43, -52], "900 K": [50, 44, -12, -72]}}, "conductivity_over_relaxation_time_1e18_per_ohm_m_s": {"300 K": [3.2, 3.2, 4.9, 30], "600 K": [5.2, 5.2, 6.0, 29], "900 K": [7.8, 7.8, 8.1, 27]}, "conductivity_over_relaxation_time_by_axis_1e18_per_ohm_m_s": {"a": {"300 K": [1.7, 1.7, 2.9, 25], "600 K": [2.8, 2.8, 3.6, 25], "900 K": [4.4, 4.4, 5.0, 24]}, "b": {"300 K": [1.8, 1.8, 3.8, 25], "600 K": [3.2, 3.2, 4.5, 23], "900 K": [5.0, 5.0, 5.7, 21]}, "c": {"300 K": [6.3, 6.1, 7.9, 41], "600 K": [9.8, 9.6, 9.9, 39], "900 K": [14, 14, 13, 36]}}, "undoped_seebeck_coefficient_microvolt_per_K": {"300 K": 18, "600 K": 22, "900 K": 25}, "undoped_seebeck_coefficient_with_scattering_by_density_of_states_microvolt_per_K": {"300 K": 24, "600 K": 31, "900 K": 33}, "undoped_seebeck_coefficient_by_axis_microvolt_per_K": {"a": {"300 K": -7, "600 K": -8, "900 K": -13}, "b": {"300 K": -25, "600 K": -22, "900 K": -12}, "c": {"300 K": 37, "600 K": 45, "900 K": 50}}, "undoped_conductivity_over_relaxation_time_1e18_per_ohm_m_s": {"300 K": 3.3, "600 K": 5.2, "900 K": 7.8}, "undoped_conductivity_over_relaxation_time_by_axis_1e18_per_ohm_m_s": {"a": {"300 K": 1.7, "600 K": 2.8, "900 K": 4.4}, "b": {"300 K": 1.8, "600 K": 3.2, "900 K": 5.0}, "c": {"300 K": 6.3, "600 K": 9.8, "900 K": 14}}, "undoped_carriers_of_each_sign_per_cm3": {"300 K": 2.8e+19, "600 K": 5.1e+19, "900 K": 8.5e+19}, "fermi_level_above_the_conduction_band_bottom_eV": {"300 K": [0.04, 0.05, 0.12, 0.41], "600 K": [0.04, 0.05, 0.11, 0.4], "900 K": [0.04, 0.04, 0.1, 0.37]}, "conductivity_mass_in_electron_masses": {"300 K": [0.57, 0.57, 0.62, 0.93], "600 K": [0.64, 0.64, 0.68, 0.98], "900 K": [0.73, 0.73, 0.76, 1.0]}, "seebeck_mass_in_electron_masses": {"300 K": [0.59, 0.59, 0.61, 0.98], "600 K": [0.64, 0.64, 0.67, 1.0], "900 K": [0.73, 0.73, 0.76, 1.0]}, "highest_power_factor_over_relaxation_time_1e10_W_per_m_K2_s": {"300 K": 3.2, "600 K": 11, "900 K": 20}, "doping_at_that_power_factor_per_cm3": {"300 K": 6e+20, "600 K": 7e+20, "900 K": 1e+21}, "seebeck_coefficient_at_that_power_factor_microvolt_per_K": {"300 K": -39, "600 K": -71, "900 K": -87}, "with_a_coefficient_of_at_least_100_microvolt_per_K": {"highest_power_factor_over_relaxation_time_1e10_W_per_m_K2_s": {"900 K": 18}, "doping_at_that_power_factor_per_cm3": {"900 K": 6e+20}, "seebeck_coefficient_at_that_power_factor_microvolt_per_K": {"900 K": -101}}, "overlap_of_these_bands_eV": 0.09}, "ground_state": {"method": "r²SCAN", "program": "dft", "energy_above_hull_meV_per_atom": 2, "magnetic_order": "none"}, "notes_on_the_results": {"notes": ["The undoped crystal's own electrons and holes change the coefficient by 10 μV/K or more up to 10²⁰ per cm³ at 300 K, up to 10²⁰ at 600 K and up to 10²⁰ at 900 K, and the second set's often at heavier doping and lower temperature too. Those values, of which some even have their sign reversed, hang on the overlap, and on giving electrons and holes the same relaxation time. r²SCAN can close a real gap. HSE06 gives these bands a gap of 0.29 eV.", "The bands have an overlap of 0.09 eV, against an overlap of 0.09 eV without spin–orbit coupling. A narrow gap or an overlap can change much with the method, and these results with it.", "Within 0.3 eV of their bottom, the conduction bands have minima at Γ (one valley) and at Γ (one valley, 0.26 eV higher).", "If the real crystal has a gap, even HSE06 may leave it too narrow or closed, since the structure was relaxed without one, which can move the bonds that set it.", "The undoped values hang on the overlap, and the coefficient above all on the assumption that electrons and holes have the same relaxation time.", "The highest power factor is sought among the dopings of 10¹⁷ to 10²¹ per cm³ that give the coefficient the carriers' own sign, and leave the Fermi level within 0.5 eV of the overlap. At 300, 600 and 900 K its coefficient is under 100 μV/K in size, so the carriers' own conduction of heat would leave a poor thermoelectric."]}, "run_times": {"this_property": ["r²SCAN+SOC single point with band energies, 3 runs (10 atoms, 270 k-points): from 29 s (bands at 64 k-points) to 56 s (bands at 118 k-points) on 16 vCPUs (Intel Xeon), summing to 2.0 min.", "BoltzTraP2, band interpolation and Boltzmann transport (10 atoms, 7 bands, 252 irreducible k-points): 3 s on 4 vCPUs (AMD EPYC).", "BoltzTraP2, band interpolation and search for valleys (10 atoms, 7 bands, 252 irreducible k-points): 3 s on 4 vCPUs (AMD EPYC).", "Together these used 32 vCPU-minutes."]}}